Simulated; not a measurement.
{"formula": "FeCo0.233Si0.767", "space_group": "Pm-3m", "property": "random alloy", "of": {"alloy": "FeCo1-xSix", "x": 0.767}, "method": {"name": "r²SCAN on a special quasirandom cell of 60 atoms, at 0 K and without the entropy of mixing", "program": "The DFT code, and icet 4.0 for the arrangement", "known_error": "We have no test on such alloys, and in our tests on eight alloys of two metals, the mixing energy missed the measured or fitted one by 17 meV per atom on average, and by 48 in Cu–Au."}, "notes": ["The cell's spins were started in the ferromagnetic order that was found for FeCo. No other start was tried, so a lower state may exist, and a real alloy's spins may be disordered. The mixing energy is taken from each end member's own lowest state, which for FeSi has no moments.", "In our tests on metals, r²SCAN made strong magnets' moments 14% too large on average, and gave moments to many that have no magnetic order, which can also shift a mixing energy.", "The distances are means over each shared site's 8 nearest atoms.", "The formation energy is relative to ferromagnetic bcc Fe, ferromagnetic fcc Co (lower in r²SCAN than its usual form) and diamond Si.", "r²SCAN puts the magnetic metals Cr, Fe and Co too low in energy beside many of their compounds, so one that has been made can seem unstable, most of all where that element is among its competing phases. In our tests, the formation energies of CoSb, Co₂P, Zr₂Co, HfCo₂, FeGe, FeSi and Cr₃Si lay about 0.1 to 0.2 eV per atom above measured ones, but those of Pt's alloys with Cr or Fe (CrPt₃, FePt, FePt₃ and Fe₃Pt) lay about as far below."], "values": {"mixing_energy_meV_per_atom": 104.5, "interaction_parameter_eV_per_shared_site": 1.168, "formation_energy_eV_per_atom": -0.153, "net_spin_moment_μB_per_atom": 0.57, "mean_sizes_of_spin_moments_in_atomic_spheres_μB": {"Fe": 0.87, "Co": 2.14}, "density_g_per_cm3": 7.24, "volume_Å3_per_atom": 10.45, "volume_above_vegards_law_percent": 0.2, "mean_nearest_neighbour_distances_Å": {"Fe–Co": 2.41, "Fe–Si": 2.38}}, "structure": {"cell": {"a": 2.754}, "sites": [["Fe", "1a", 0, 0, 0], [{"Co": 0.233, "Si": 0.767}, "1b", 0.5, 0.5, 0.5]], "relaxed_in": "r²SCAN", "starting_structure": "one between the relaxed FeCo and FeSi, both begun in the structure of FeCo, which is a measured one from the Crystallography Open Database"}, "ground_state": {"method": "r²SCAN", "program": "dft", "energy_above_hull_meV_per_atom": 152}, "notes_on_the_results": {"notes": ["Among measured and predicted phases the hull is of Fe3Si (Pm-3n), FeCoSi2 (P2_1) and Fe3CoSi4 (R3), and lies 47 meV per atom below the end members in this structure, from which the mixing energy is taken.", "The mixing energy takes the end members on the cell's own k-points, and would be 104.6 meV per atom with them on their usual meshes. In our tests on small cells of metals, the k-points left errors of up to 4 meV per atom in the mixing energy.", "Of its spins, 6 of the 27 on Fe ended against the net moment, and 6 of the 27 on Fe had turned over.", "The structure is the supercell's average, in FeCo's symmetry, and the atoms lie up to 0.08 Å from its sites. A learned potential took the relaxation's first steps, and DFT finished it.", "The Fe₃Si on the hull lies 15 meV per atom below a measured form, which is in space group Fm-3m (COD 9015475)."]}, "run_times": {"this_property": ["r²SCAN single point, 9 runs: from 3 s (2 atoms, 3,456 k-points, light settings) to 22 s (8 atoms, 864 k-points, spin-polarised, light settings) on 4 vCPUs, summing to 97 s.", "r²SCAN single point, 2 runs (8 atoms, spin-polarised): 5 s (864 k-points, light settings) and 13 s (936 k-points) on 16 vCPUs (AMD EPYC).", "r²SCAN relaxation, 6 runs (spin-polarised): from 11 s (2 atoms, 4,000 k-points, 5 steps) to 76 s (4 atoms, 4,608 k-points, 5 steps) on 4 vCPUs, summing to 2.7 min.", "r²SCAN relaxation (8 atoms, 936 k-points, spin-polarised, 9 steps): 27 s on 16 vCPUs (AMD EPYC).", "r²SCAN single point, 2 runs (spin-polarised, light settings): 30 s (2 atoms, 3,456 k-points) and 41 s (8 atoms, 864 k-points) on 4 vCPUs.", "r²SCAN single point with band energies (2 atoms, 9,826 k-points, bands at 285 k-points, spin-polarised): 13 s on 4 vCPUs (Intel Xeon 6975P-C).", "The learned potential PET-OMat, first guess at the structure, which DFT may not use (2 atoms): 9 s on 4 vCPUs (AMD EPYC).", "r²SCAN single point, 14 runs: from 2 s (2 atoms, 3,456 k-points, light settings) to 21 s (2 atoms, 4,500 k-points) on 4 vCPUs, summing to 1.8 min.", "r²SCAN single point, 2 runs (spin-polarised): 24 s (2 atoms, 4,500 k-points) and 9.3 min (60 atoms, 150 k-points) on 16 vCPUs (AMD EPYC).", "r²SCAN relaxation, 6 runs: from 5 s (2 atoms, 9,826 k-points, 4 steps) to 13 s (2 atoms, 4,394 k-points, 6 steps) on 4 vCPUs (AMD EPYC), summing to 49 s.", "r²SCAN relaxation (60 atoms, 72 k-points, spin-polarised, 6 steps): 7.4 min on 16 vCPUs (AMD EPYC).", "r²SCAN single point with band energies, 4 runs (2 atoms, 2,000 k-points): from 4 s (bands at 338 k-points) to 6 s (bands at 1,017 k-points) on 4 vCPUs (Intel Xeon), summing to 18 s.", "The learned potential PET-OMat, relaxations of the shaken end members, with the choice of their supercell (60 atoms): 22 s on 4 vCPUs (AMD EPYC).", "icet and the learned potential PET-OMat, search for a special quasirandom structure, and its relaxation to start DFT from (60 atoms): 23 s on 4 vCPUs (Intel Xeon).", "Together these used 5.4 vCPU-hours.", "Its runs, timed or not, include those on its pure end members."]}}